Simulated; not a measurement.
{"molecule": "HfBr", "what": "How hafnium monobromide ionises, takes up an electron and breaks into ions, in the gas", "formula": "BrHf", "about": "Each species is calculated as one molecule in vacuum, in its lowest form found. Molecules are chosen to fill series, and some have never been made.", "series": ["The ions of MBr, in the gas", "The ions of HfX, in the gas", "The ions of HfCpₙBr, in the gas", "The ions of HfClₙBr, in the gas", "The ions of HfBrₙ, in the gas", "The ions of HfBr(NMe2)ₙ, in the gas", "Ions by the loss of Br from MBr, in the gas", "Ions by the loss of X from HfX, in the gas", "Ions by the loss of Br from HfCpₙBr, in the gas", "Ions by the loss of Br from HfClₙBr, in the gas", "Ions by the loss of Br from HfBrₙ, in the gas", "Ions by the loss of Br from HfBr(NMe2)ₙ, in the gas"], "method": {"program": "PySCF 2.15.1, with density fitting. Our own code converges most of its orbitals, by direct minimisation, moves the atoms, and does some of its sums in a faster order.", "structures": "Relaxed in ωB97X-D3(BJ) and def2-TZVP (def2-SVP on C and H past 12 atoms), with core potentials beyond Kr, and with diffuse s and p functions for an anion. Differences of its forces gave the harmonic vibrations. Hirshfeld's charges and spins rest on spherical, spin-restricted Hartree–Fock atoms in their ground configurations, with fractional fillings.", "search": "A neutral's shapes, conformers and spins were searched with the learned potential OrbMol-v2, and then with DFT. Each ion was relaxed in its likely spins, first in def2-SVP, from the neutral's structure, from forms that the potential proposed and, with up to 8 atoms, from stretched and bent ones. It's the lowest form that any start reached, even if its bonds changed. Other isomers weren't searched for, and may lie lower.", "energies": "Differences of single points on those structures, with all electrons and scalar relativity (X2C), in x2c-TZVPPall with diffuse s, p and d functions (on H, x2c-TZVPall with a diffuse s). Each electronic state is the lowest found in ωB97X-D3(BJ), and the other methods start from it. Open shells are unrestricted, and so is a singlet where that was found to lower it. The main method is ωB97M-V, whose VV10 term is added after convergence, and B2GP-PLYP is a double hybrid. Each species has the spin that is lowest in ωB97M-V, unless all three other functionals put another lower. PBE0, and r²SCAN more so, tend to spread a hole or an extra electron too widely, which makes such ions too stable. An anion counts only if it holds its electron, in ωB97M-V and at its own structure, since the energy of one that doesn't depends on the basis.", "CCSD(T)": "On BHandHLYP's determinant of the same state, in x2c-QZVPPall with diffuse s to f functions (on H, x2c-TZVPPall with diffuse s and p). The empty orbitals are cut to the natural ones with fillings over about 10⁻⁴, and MP2 adds the rest. The valence is correlated, with the outer core of groups 1 to 12 and the filled d shell of groups 13 and 14. It isn't extrapolated to a complete basis.", "shared_terms": "Every method's value includes the same spin–orbit shift, from two-component X2C with Boettger's screening, in a split-valence basis, with 30% exact and 70% non-collinear Slater exchange, whose spin part is scaled where a transition metal's spin would otherwise change. In tests that scaling itself lowered a state by up to 0.14 eV (2% of an ionisation energy), and which states had it isn't recorded. The shift can also miss much of a degenerate level's lowering, which matters most in small radicals of heavy metals. Adiabatic values and thresholds are for 0 K, with the same unscaled zero-point energies. Vertical ones have none. An affinity is positive where the anion lies below the neutral.", "neutrals_whose_search_was_refined_in_PBE0-D3(BJ)_in_dft": ["HfBr"]}, "checks_against_measurements": ["On 24 measured vertical ionisation energies of transition metals' compounds (d⁰ and d¹⁰ halides and oxides, metallocenes and two carbonyls), ωB97M-V is off by a mean of 0.22 eV (2.3%), which passes the limit of 5% that was set beforehand, as do its trends. It had no case like this one, so this counts as unchecked.", "On 23 measured adiabatic ionisation energies of transition metals' compounds (small oxides, carbonyls, Cp compounds and three monofluorides), ωB97M-V is off by a mean of 0.22 eV (2.9%), which passes the limit of 5% that was set beforehand, as do its trends. It had no case like this one, so this counts as unchecked.", "On 36 measured adiabatic electron affinities of transition metals' compounds (mostly oxides and carbonyls, with only two halides), ωB97M-V is off by a mean of 0.20 eV (9.8%), which passes the limit of 12% that was set beforehand, as do its trends. It had no case like this one, so this counts as unchecked.", "On 14 measured vertical detachment energies (two thirds of them of metal halides' closed-shell anions), ωB97M-V is off by a mean of 0.13 eV (2.7%), but that is too few to judge. It gave no value for 1 more. Its mean signed error is -2.0%, and its largest is 0.22 eV. Its differences between related molecules are 17% off, and 5 of the 5 that are clearly not zero have the right sign. The other methods' mean errors are PBE0-D3(BJ) 11.1% on 14, r²SCAN-D4 15.0% on 14, B2GP-PLYP-D3(BJ) 5.4% on 14, CCSD(T) 1.2% on 14.", "On 16 measured thresholds of dissociative ionisation (of halomethanes, three hydrides and three carbonyls), ωB97M-V is off by a mean of 0.25 eV (2.1%), which passes the limit of 3% that was set beforehand, as do its trends. It had no case like this one, so this counts as unchecked.", "Vertical affinities and the other thresholds have no check of their own."], "check_of_the_search": "120 of these molecules, of up to 25 atoms, were drawn at random and calculated again from other starts, with twice the search. Of 63 main-group ones, 59 kept their ionisation energies and adiabatic affinity within 0.05 eV (about 0.5% of an ionisation energy), and in 1 a value changed by over 0.2 eV or only one search found the ion. Of 57 with a transition metal, 54 kept their ionisation energies and adiabatic affinity within 0.05 eV (about 0.5% of an ionisation energy), and in none a value changed by over 0.2 eV or only one search found the ion.", "check_in_a_second_code": "Psi4 1.11 repeated ωB97M-V's single points for 56 small molecules drawn at random, from its own first guess and with no search for the electronic state. Of 99 adiabatic ionisation energies and affinities, 88 agree within 0.02 eV (about 0.2% of an ionisation energy, or 1% of an affinity), and 9 differ by over 0.1 eV. In 8 of those Psi4's total energies are the higher, as they would be if it stopped in a higher state. The median difference is 0.3 meV. ", "doubts": ["One determinant may give only part of the spin–orbit lowering of the free Hf, so thresholds that produce it may be too high.", "One determinant may give only part of the spin–orbit lowering of the free Hf⁺, so thresholds that produce it may be too high.", "Some of these results are doubtful; see the notes after them."], "ionisation": {"vertical_ionisation_energy": {"eV": {"ωB97M-V": 7.06, "PBE0-D3(BJ)": 6.96, "r²SCAN-D4": 6.86, "B2GP-PLYP-D3(BJ)": 6.99, "CCSD(T)": 7.11}, "agreement": "They agree on its sign, and span 0.25 eV (4% of ωB97M-V's).", "of_which_eV": {"spin–orbit": 0.11}}, "adiabatic_ionisation_energy": {"eV": {"ωB97M-V": 6.93, "PBE0-D3(BJ)": 6.84, "r²SCAN-D4": 6.75, "B2GP-PLYP-D3(BJ)": 6.88, "CCSD(T)": 7.01}, "agreement": "They agree on its sign, and span 0.26 eV (4% of ωB97M-V's).", "of_which_eV": {"zero-point": 0.0, "spin–orbit": 0.12}}, "the_ion's_relaxation_from_the_neutral's_structure_in_ωB97M-V_eV": -0.14, "the_orbital_that_is_emptied_in_ωB97M-V": {"percent_on": {"Hf 5d": 79, "Hf 6s": 11, "beyond the free atoms' filled and partly filled shells": 10}, "rms_radius_Å": 1.4, "note": "One of the two states is a broken-symmetry singlet, which can make this orbital too local.", "without_that_electron_it_is_a": "singlet"}}, "attachment": {"vertical_electron_affinity": {"eV": {"ωB97M-V": 0.44, "PBE0-D3(BJ)": 0.63, "r²SCAN-D4": 0.72, "B2GP-PLYP-D3(BJ)": 0.48, "CCSD(T)": 0.49}, "agreement": "They agree on its sign, and span 0.28 eV (64% of ωB97M-V's).", "of_which_eV": {"spin–orbit": -0.06}}, "adiabatic_electron_affinity": {"eV": {"ωB97M-V": 0.55, "PBE0-D3(BJ)": 0.71, "r²SCAN-D4": 0.79, "B2GP-PLYP-D3(BJ)": 0.58, "CCSD(T)": 0.59}, "agreement": "They agree on its sign, and span 0.24 eV (44% of ωB97M-V's).", "of_which_eV": {"zero-point": 0.0, "spin–orbit": -0.07}}, "anion's_vertical_detachment_energy": {"eV": {"ωB97M-V": 0.66, "PBE0-D3(BJ)": 0.83, "r²SCAN-D4": 0.92, "B2GP-PLYP-D3(BJ)": 0.69, "CCSD(T)": 0.68}, "agreement": "They agree on its sign, and span 0.26 eV (39% of ωB97M-V's).", "of_which_eV": {"spin–orbit": -0.08}}, "the_ion's_relaxation_from_the_neutral's_structure_in_ωB97M-V_eV": -0.11, "the_extra_electron's_orbital_in_the_relaxed_anion_in_ωB97M-V": {"percent_on": {"Hf 5d": 87, "beyond the free atoms' filled and partly filled shells": 10}, "rms_radius_Å": 1.7, "without_that_electron_it_is_a": "doublet"}}, "breaking": {"a_threshold_is": "The least energy that an electron has to bring, for two parts at rest in their lowest forms. An ion can appear later than that, since no barrier or rate of breaking is calculated, and attachment happens only at the molecule's resonances, which aren't calculated either. A negative threshold means that the step gives out energy. To break a bond into neutrals or an ion pair, an electron usually has to excite the molecule first, which can take several eV more than the energy given. Only the breaks that are listed were calculated, and another, such as one within a ligand or the loss of H2 or HX, may need less.", "breaks": [{"parts": [{"species": "Hf", "name": "hafnium atom", "spins": {"Hf": "triplet", "Hf⁺": "doublet"}, "in_ωB97M-V_eV": {"adiabatic ionisation energy": 6.46}, "notes": ["No form of Hf⁻ was found that holds its electron and lies less than 1 eV above Hf, in ωB97X-D3(BJ) and without zero-point energy."]}, {"species": "Br", "name": "bromine atom", "spins": {"Br": "doublet", "Br⁺": "triplet", "Br⁻": "singlet"}, "in_ωB97M-V_eV": {"adiabatic ionisation energy": 11.71, "adiabatic electron affinity": 3.23}}], "thresholds": [{"bond dissociation energy at 0 K": "HfBr → Hf + Br", "eV": {"ωB97M-V": 4.26, "PBE0-D3(BJ)": 4.34, "r²SCAN-D4": 4.42, "B2GP-PLYP-D3(BJ)": 4.4, "CCSD(T)": 4.38}, "agreement": "They agree on its sign, and span 0.16 eV (4% of ωB97M-V's).", "of_which_eV": {"zero-point": -0.02, "spin–orbit": -0.1}}, {"dissociative ionisation": "e⁻ + HfBr → Hf⁺ + Br + 2 e⁻", "eV": {"ωB97M-V": 10.72, "PBE0-D3(BJ)": 10.91, "r²SCAN-D4": 10.97, "B2GP-PLYP-D3(BJ)": 10.9, "CCSD(T)": 10.81}, "agreement": "They agree on its sign, and span 0.25 eV (2% of ωB97M-V's).", "of_which_eV": {"zero-point": -0.02, "spin–orbit": -0.28}, "dissociation_energy_of_HfBr⁺_into_these_in_ωB97M-V_eV": 3.79}, {"dissociative ionisation": "e⁻ + HfBr → Hf + Br⁺ + 2 e⁻", "eV": {"ωB97M-V": 15.97, "PBE0-D3(BJ)": 16.09, "r²SCAN-D4": 16.23, "B2GP-PLYP-D3(BJ)": 16.07, "CCSD(T)": 16.05}, "agreement": "They agree on its sign, and span 0.26 eV (2% of ωB97M-V's).", "of_which_eV": {"zero-point": -0.02, "spin–orbit": -0.15}, "dissociation_energy_of_HfBr⁺_into_these_in_ωB97M-V_eV": 9.05}, {"dissociative attachment": "e⁻ + HfBr → Hf + Br⁻", "eV": {"ωB97M-V": 1.03, "PBE0-D3(BJ)": 1.08, "r²SCAN-D4": 1.09, "B2GP-PLYP-D3(BJ)": 1.17, "CCSD(T)": 1.12}, "agreement": "They agree on its sign, and span 0.14 eV (14% of ωB97M-V's).", "of_which_eV": {"zero-point": -0.02, "spin–orbit": 0.06}, "dissociation_energy_of_HfBr⁻_into_these_in_ωB97M-V_eV": 1.58}, {"ion pair": "e⁻ + HfBr → Hf⁺ + Br⁻ + e⁻", "eV": {"ωB97M-V": 7.49, "PBE0-D3(BJ)": 7.65, "r²SCAN-D4": 7.64, "B2GP-PLYP-D3(BJ)": 7.66, "CCSD(T)": 7.55}, "agreement": "They agree on its sign, and span 0.17 eV (2% of ωB97M-V's).", "of_which_eV": {"zero-point": -0.02, "spin–orbit": -0.12}}]}], "notes": ["In ωB97M-V the lowest dissociative ionisation here is e⁻ + HfBr → Hf⁺ + Br + 2 e⁻, at 10.72 eV. It's the lowest in the other methods too."]}, "structures": [{"species": "HfBr", "spin": "doublet", "⟨S²⟩_in_ωB97M-V": 0.78, "in_ωB97X-D3(BJ)": {"parts": [{"part": "Hf", "count": 1, "Hirshfeld_charge_e": 0.18, "Hirshfeld_spin": 1.0}, {"part": "Br", "count": 1, "distances_Å": {"Hf–Br": 2.457}, "Hirshfeld_charge_e": -0.18, "Hirshfeld_spin": 0.0}], "zero_point_energy_eV": 0.016, "harmonic_wavenumbers_cm⁻¹": "263", "atoms_Å": "Hf 0.000 0.000 0.000; Br 0.067 0.899 2.286"}}, {"species": "HfBr⁺", "spin": "singlet", "⟨S²⟩_in_ωB97M-V": 0.4, "spins_relaxed": ["singlet", "triplet"], "electronic_energies_of_other_low_spins_over_this_one_eV": {"triplet": {"ωB97M-V": 0.35, "PBE0-D3(BJ)": 0.13, "r²SCAN-D4": 0.08, "B2GP-PLYP-D3(BJ)": 0.2}}, "starts_relaxed": {"by DFT": 8}, "in_ωB97X-D3(BJ)": {"parts": [{"part": "Hf", "count": 1, "Hirshfeld_charge_e": 0.94, "Hirshfeld_spin": 0.0}, {"part": "Br", "count": 1, "distances_Å": {"Hf–Br": 2.344}, "Hirshfeld_charge_e": 0.06, "Hirshfeld_spin": 0.0}], "zero_point_energy_eV": 0.02, "harmonic_wavenumbers_cm⁻¹": "323", "atoms_Å": "Hf 0.000 0.000 0.000; Br 0.031 0.813 2.199"}}, {"species": "HfBr⁻", "spin": "triplet", "⟨S²⟩_in_ωB97M-V": 2.01, "spins_relaxed": ["singlet", "triplet", "quintet"], "electronic_energies_of_other_low_spins_over_this_one_eV": {"singlet": {"ωB97M-V": 0.23, "PBE0-D3(BJ)": 0.21, "r²SCAN-D4": 0.28, "B2GP-PLYP-D3(BJ)": 0.15, "note": "This is a mixture of spins (⟨S²⟩ is 1.00 in ωB97M-V), so the pure singlet's gap may differ much. It's probably about twice as large."}}, "starts_relaxed": {"by DFT": 9}, "in_ωB97X-D3(BJ)": {"parts": [{"part": "Hf", "count": 1, "Hirshfeld_charge_e": -0.58, "Hirshfeld_spin": 1.96}, {"part": "Br", "count": 1, "distances_Å": {"Hf–Br": 2.609}, "Hirshfeld_charge_e": -0.42, "Hirshfeld_spin": 0.04}], "zero_point_energy_eV": 0.012, "harmonic_wavenumbers_cm⁻¹": "187", "atoms_Å": "Hf 0.000 0.000 0.000; Br 0.059 0.925 2.439"}}], "notes_on_the_results": {"doubts": ["The spin–orbit shift, which is only rough for a transition metal's ions, is 0.28 eV for e⁻ + HfBr → Hf⁺ + Br + 2 e⁻ (and over 0.1 eV for the vertical ionisation energy, the adiabatic ionisation energy and 2 more thresholds).", "In the reference determinant of B2GP-PLYP-D3(BJ), HfBr is a mixture of spins (⟨S²⟩ is 0.94, against 0.75 for a pure doublet), which makes B2GP-PLYP-D3(BJ) less sure.", "In ωB97M-V, HfBr⁺ is a mixture of spins (⟨S²⟩ is 0.40, against 0.00 for a pure singlet), and no energy is corrected for that.", "In ωB97M-V, Hf⁺ is a mixture of spins (⟨S²⟩ is 0.91, against 0.75 for a pure doublet), and no energy is corrected for that.", "In ωB97M-V, HfBr⁺ at the neutral's structure is a mixture of spins (⟨S²⟩ is 0.47, against 0.00 for a pure singlet), and no energy is corrected for that.", "In the reference determinant of B2GP-PLYP-D3(BJ), HfBr at the anion's structure is a mixture of spins (⟨S²⟩ is 0.98, against 0.75 for a pure doublet), which makes B2GP-PLYP-D3(BJ) less sure."]}, "run_times": ["ωB97X-D3(BJ) relaxations of a neutral species, with its vibrations, and its single points in four functionals and with spin–orbit coupling, and its ions at that structure, its Hartree–Fock orbitals and its dipole in small fields, in PySCF, 3 runs (1 to 2 atoms): 18 to 513 s each on 4 vCPUs (AMD EPYC).", "CCSD(T) in a quadruple-zeta basis, in PySCF, 8 runs (1 to 2 atoms): 13 to 245 s each on 4 vCPUs (AMD EPYC).", "ωB97X-D3(BJ) relaxations of a cation, with its vibrations, and its single points in four functionals and with spin–orbit coupling, in PySCF, 3 runs (1 to 2 atoms): 17 to 256 s each on 4 vCPUs (AMD EPYC).", "ωB97X-D3(BJ) relaxations of an anion, with its vibrations, and its single points in four functionals and with spin–orbit coupling, in PySCF, 2 runs (1 to 2 atoms): 22 to 559 s each on 4 vCPUs (AMD EPYC).", "ωB97X-D3(BJ) relaxations of an anion, in PySCF (1 atoms): 20 s on 4 vCPUs (AMD EPYC).", "a repeat of two charges' ωB97M-V single points, for the orbital between them, in PySCF (2 atoms): 33 s on 4 vCPUs (AMD EPYC)."]}